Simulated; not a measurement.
{"formula": "Ba8GaSn2", "space_group": "C2/m", "property": "a calculation that gave no result", "of": {"calculation": "a calculation of field gradients", "settings": {"element": "Ga", "spin_orbit": false}}, "method": {"name": "a calculation of field gradients, for the crystal as relaxed in r²SCAN", "program": "dft"}, "caution": "The crystal's structure or ground state is in some doubt; see the notes after the results.", "structure": {"cell": {"a": 21.67, "b": 5.911, "c": 8.092, "beta": 103.97}, "sites": [["Ba", "4i", 0.0925, 0, 0.4372], ["Ba", "4i", 0.1585, 0, 0.9542], ["Ba", "4i", 0.2902, 0, 0.6962], ["Ba", "4i", 0.4699, 0, 0.1993], ["Ga", "2a", 0, 0, 0], ["Sn", "4i", 0.3087, 0, 0.2786]], "relaxed_in": "r²SCAN", "starting_structure": "a calculated one from the Alexandria database"}, "ground_state": {"method": "r²SCAN", "program": "dft", "energy_above_hull_meV_per_atom": 33, "magnetic_order": "antiferromagnetic"}, "notes_on_the_results": {"notes": ["The electrons settled in another state when they were calculated again.", "The remaining notes are on the crystal's structure and ground state.", "DFT often gives a metal weak moments that the real one lacks, so this one's may not be real."]}, "run_times": {"this_calculation": ["r²SCAN single point with electric field gradients, 2 runs (22 atoms, 192 k-points, spin-polarised): 14 to 15 min each on 16 vCPUs (AMD EPYC)."]}}